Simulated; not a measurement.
{"formula": "Sn3WO6", "space_group": "C2/c", "property": "lattice thermal conductivity", "of": {"temperature_K": 600}, "method": {"name": "the phonons' Boltzmann equation with three-phonon, four-phonon and isotope scattering, and wave-like tunnelling between branches, on forces from r²SCAN+rVV10", "program": "The DFT code, phono3py 4.13 and FourPhonon 1.3, with our own scripts for the force constants", "known_error": "In our tests near 300 K, some in PBEsol, crystals that were too anharmonic for this method or had imaginary modes came out at 0.3 to 4 times the measured value."}, "notes": ["The crystal is taken as perfectly ordered, and any mixing of its elements on one kind of site, as in a solid solution, would usually lower the conductivity, and greatly if their masses differ widely.", "An element's sites are numbered in the order in which the structure lists them.", "Wavevectors q are in the reciprocal axes of the conventional cell.", "The values leave out spin–orbit coupling.", "The remaining notes are on the crystal's structure and ground state.", "The gap in r²SCAN+rVV10 is typically 20 to 30% too narrow, by our tests."], "caution": "Some of these results are doubtful; see the notes after them.", "values": {"conductivity_W_per_m_K": null}, "structure": {"cell": {"a": 12.684, "b": 8.04, "c": 13.693, "beta": 111.49}, "sites": [["Sn", "8f", 0.0733, 0.1262, 0.1171], ["Sn", "8f", 0.1624, 0.4364, 0.3721], ["Sn", "8f", 0.1668, 0.1494, 0.8844], ["W", "8f", 0.0792, 0.3689, 0.5913], ["O", "8f", 0.0441, 0.1453, 0.5432], ["O", "8f", 0.0455, 0.4004, 0.0796], ["O", "8f", 0.0634, 0.3568, 0.8799], ["O", "8f", 0.1707, 0.3417, 0.722], ["O", "8f", 0.1869, 0.3926, 0.5307], ["O", "8f", 0.2101, 0.1407, 0.0596]], "relaxed_in": "r²SCAN+rVV10", "starting_structure": "a calculated one from the Materials Project"}, "ground_state": {"method": "r²SCAN+rVV10", "program": "dft", "energy_above_hull_meV_per_atom": 35, "magnetic_order": "none"}, "notes_on_the_results": {"notes": ["The conductivity isn't settled, since at 600 K the calculated widths of its phonons are on average 10.2% of their frequencies, and we trust this perturbation theory only up to 8%. The fitted force constants give no imaginary phonon.", "Much of the heat would pass by tunnelling between modes, which this method overestimates in a crystal of weakly bound layers, chains or molecules. The solution itself came to 0.80 W/(m K), as a mean over directions. That and the figures below may be far off, and count as no values. In our tests, crystals that were too anharmonic mostly came out at 0.4 to 0.9 times their measured conductivities, but CuI at 4 times. The force constants were fitted to the forces in 70 randomly displaced supercells, with Born charges found by perturbation theory with r²SCAN.", "By direction, the solution came to 0.86 W/(m K) along a, 0.88 along b and 0.70 along c, and its principal values are 0.65, 0.86 and 0.88. The lowest lies 7° from the normal to a and b. The lowest isn't settled, since much of it is tunnelling between modes, which this method overestimates across weakly bound layers or chains.", "The heat capacity is 2.39 MJ/(m³ K). In displacements as large as classical thermal motion's, the cubic forces are 21% of the harmonic ones. The strongest bonds set that figure, which says little of a loosely held atom. Over all the modes, most of which carry little heat, the phonons' widths are on average 10.2% of their frequencies. Four-phonon collisions make 24% of the scattering of those that carry the heat.", "Half of the heat is carried by phonons below 27 cm⁻¹, and nine tenths below 310, in a spectrum that reaches 902 and whose widest gap runs from 799 to 880. Half is carried by free paths of over 6.1 nm, in modes that hold 0.56% of the heat capacity. Half is carried by phonons that are faster than 1.7 km/s, and half by those that live longer than 3.5 ps. These medians follow whichever modes still carry the heat, so more scattering can raise them.", "By frequency, in steps of 100 cm⁻¹ from zero, the shares of the heat are 83, 4, 2, 3, 2 and 2%, with 4% above 600. By branch, counted from the lowest at each wavevector, the first 6 carry 27, 24, 11, 6, 7 and 1%, and the other 114 together 25%.", "These are the 8 modes with the largest shares of the heat on this mesh of 126 wavevectors, each with its number of equivalent wavevectors, its frequency, speed and lifetime, and their joint share: branch 1 at q = (1/3, 0, 0), ×2, 14 cm⁻¹, 2.3 km/s, 13 ps, 4.8%; branch 1 at q = (0, 1/7, 1/3), ×4, 16 cm⁻¹, 1.9 km/s, 12 ps, 4.5%; branch 2 at q = (0, 1/7, 0), ×2, 13 cm⁻¹, 2.1 km/s, 21 ps, 3.7%; branch 1 at q = (1/3, 1/7, 0), ×4, 16 cm⁻¹, 1.8 km/s, 9.7 ps, 3.3%; branch 2 at q = (1/3, 0, −1/3), ×2, 19 cm⁻¹, 2.5 km/s, 6.5 ps, 2.9%; branch 5 at q = (0, 0, 1/3), ×2, 27 cm⁻¹, 2.6 km/s, 5.2 ps, 2.5%; branch 3 at q = (1/3, 0, 0), ×2, 26 cm⁻¹, 2.8 km/s, 4.7 ps, 2.5%; branch 2 at q = (1/3, 0, 0), ×2, 19 cm⁻¹, 1.9 km/s, 9.5 ps, 2.3%. The modes nearest Γ also stand for the longer waves that the mesh misses, so their shares, and those of the lowest frequencies, depend on the mesh. The four-phonon rates are sampled at random, so the lifetime and share of a mode that is scattered mostly that way can be far off.", "It would be 14% higher without four-phonon scattering, the same with one isotope of each element, and the same by relaxation times. Tunnelling between modes gives 61% of it, or 0.49 W/(m K), which is left out of the shares of the heat above. Our own correction for the longest sound waves, which phono3py's mesh samples poorly, gives 7% of the conductivity. In grains of 100 nm, whose walls scatter every phonon, it is 0.77 W/(m K), or 96% as much. Of the heat in those grains, tunnelling aside, half is carried below 29 cm⁻¹ and nine tenths below 346, and the lowest three branches carry 58%. Tunnelling isn't calculated again for the mean values without four-phonon scattering, with one isotope of each element and in grains, but is held at 0.49 W/(m K).", "By the fitted force constants, the lowest optical mode at Γ is 22 cm⁻¹, moving the atoms mostly along a, with 59% of its kinetic energy on Sn (23% on Sn1 and 20% on Sn3), 27% on W and 14% on O; and the lowest mode of the waves that double the cell, at q = (0, 0, 1/2), is 13 cm⁻¹, moving the atoms mostly along a, with 57% of its kinetic energy on Sn (21% on Sn1 and 19% on Sn3), 28% on W and 15% on O. Under 40 cm⁻¹ the fit can be off by tens of cm⁻¹, and can hide a weak instability.", "At 600 K its phonons are strongly damped. Heat then also shifts their frequencies, which is left out, and can change the value by a third or more.", "A separate calculation of its harmonic spectrum, by frozen waves, found no imaginary mode at its own wavevectors."]}, "run_times": {"this_property": ["Drawing of randomly displaced supercells: 4 s on 4 vCPUs (Intel Xeon).", "r²SCAN+rVV10 single point, 74 runs: from 9 s (120 atoms, 1 k-point) to 81 s (200 atoms, 4 k-points) on 16 vCPUs (AMD EPYC), summing to 38 min.", "r²SCAN DFPT permittivity and Born charges with their ground state (40 atoms, 30 k-points, further k-points of its own for the field's response): 68 s on 16 vCPUs (AMD EPYC).", "phono3py and FourPhonon, phonon Boltzmann transport with three-phonon scattering and randomly sampled four-phonon processes, after a fit of force constants to given forces (40 atoms, 126 three-phonon q-points): 14 min on 16 vCPUs (Intel Xeon).", "Together these used 14 vCPU-hours."]}}